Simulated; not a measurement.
{"formula": "Y5CN4", "space_group": "R-3m", "property": "orbital make-up of the electronic states", "method": {"name": "r²SCAN, with Löwdin's projections of the states", "program": "our DFT code", "known_error": "In our tests on 61 crystals, our DFT code and VASP agreed within 0.05 eV on a centre and 1 point on a share nine times in ten, but another choice of orbitals often changes a share by 10 to 60% of itself, and typically moves a centre by 0.1 eV, or by 0.3 for an early metal's d and 0.7 for a metal's p."}, "notes": ["Our DFT code projects the states on free atoms' orbitals, made orthogonal by Löwdin's method, and our own script averages over energy, so counts and shares are approximate.", "A shell's centre is the mean energy of the middle 80% of its filled states, over all its element's atoms, and its marks are the means around their 10% and 90% points. Its count includes its share of the bonds, so a formally empty shell has one too.", "What a shell has below the lowest energy that is counted, as in the 2s bands of N, O and F, is left out, so its count can be short.", "Energies are from the Fermi level, and states are counted down to −12 eV. A shell may have gaps between its marks, so its centre is a mean and needn't be a level. Weight in a distant band can pull a mark far out, and the centre too.", "Densities of states are of both spins, and are converged to about 5%, except beside narrow peaks and in dips. Those at the Fermi level are averaged over about 0.1 eV, so beside a steep edge they take in its tail.", "The rest of the states lies in shells that aren't named, such as most elements' outer s, or in no orbital, as between the atoms. Most metals' empty p shells aren't projected on, so their neighbours' counts and shares take in part of that weight.", "The d shell of Y is wide enough to take in part of the neighbours' states, so its weight in the filled states and at the Fermi level can be too high.", "The remaining notes are on the crystal's structure and ground state.", "r²SCAN can give a metal moments that are too large, or that the real one lacks, and can choose the wrong order."], "caution": "The crystal's structure or ground state is in some doubt; see the notes after the results.", "values": {"filled_shells": {"Y 4d": {"electrons_per_atom": 1.5, "centre_eV": -2.0, "lower_mark_eV": -4.2, "upper_mark_eV": -0.7}, "C 2p": {"electrons_per_atom": 3.2, "centre_eV": -0.99, "lower_mark_eV": -2.5, "upper_mark_eV": -0.2}, "N 2p": {"electrons_per_atom": 4.2, "centre_eV": -1.94, "lower_mark_eV": -3.1, "upper_mark_eV": -1.0}}, "states_at_the_fermi_level_per_eV_per_atom": 0.16, "mean_states_per_eV_per_atom_in_ranges_from_the_fermi_level": {"−1.5 to 0 eV": 0.62, "−0.3 to 0 eV": 0.3, "0 to 0.3 eV": 0.12, "0 to 1.5 eV": 0.1}, "shares_at_the_fermi_level_percent": {"C 2p": 49, "Y 4d": 26, "N 2p": 21, "the rest": 4}, "states_at_the_fermi_level_per_eV_per_atom_of_its_element": {"Y 4d": 0.08, "C 2p": 0.76, "N 2p": 0.082}}, "structure": {"cell": {"a": 3.475, "c": 43.175}, "sites": [["Y", "3a", 0, 0, 0], ["Y", "6c", 0, 0, 0.2026], ["Y", "6c", 0, 0, 0.3987], ["C", "3b", 0, 0, 0.5], ["N", "6c", 0, 0, 0.0979], ["N", "6c", 0, 0, 0.3007]], "relaxed_in": "r²SCAN", "starting_structure": "a calculated one from the Alexandria database"}, "ground_state": {"method": "r²SCAN", "program": "our DFT code", "energy_above_hull_meV_per_atom": 93, "magnetic_order": "antiferromagnetic", "kind_of_order_is_decided_in_this_method": false}, "notes_on_the_results": {"notes": ["Within 1.5 eV of the Fermi level the density of states, per eV and atom and averaged over about 0.1 eV, is highest (1.17) at −1.45 eV. It stays above half of that from −2.43 to −0.83 eV, which reaches beyond those 1.5 eV. Within 1.5 eV of the Fermi level it is lowest (0.081) at +0.35 eV.", "The remaining notes are on the crystal's structure and ground state.", "The magnetic order is undecided, since the lowest states are too close to rank with confidence."]}, "run_times": {"this_property": ["Our DFT code, r²SCAN single point with density of states, with its SCF unconverged (20 atoms, 12×12×12 k-mesh, 22×22×22 k-mesh for the density of states, spin-polarised): 11 min on 16 vCPUs (AMD EPYC).", "Our DFT code, r²SCAN single point with density of states (20 atoms, 12×12×12 k-mesh, 22×22×22 k-mesh for the density of states, spin-polarised): 16 min on 32 vCPUs (Intel Xeon).", "Together these used 11 vCPU-hours."]}}